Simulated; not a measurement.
{"formula": "TlYI4", "space_group": "C2/m", "property": "band gap", "method": {"name": "HSE06, without phonons or spin–orbit coupling, but for the values that name the coupling", "program": "dft", "known_error": "In our tests on 150 semiconductors to which it gave 1 to 4 eV, HSE06 missed the measured gap by 0.3 eV on average, and was up to about 1 eV too narrow in ionic ones."}, "notes": ["The change that spin–orbit coupling makes to the gap is from HSE06 made self-consistent with it.", "In our tests on five halides of Tl or Pb, HSE06's gap with the coupling was 0.4 to 1.0 eV narrower than the measured one.", "Coordinates of k are in the reciprocal axes of the conventional cell."], "structure": {"cell": {"a": 13.949, "b": 4.427, "c": 8.564, "beta": 103.54}, "sites": [["Tl", "2a", 0, 0, 0], ["Y", "2d", 0, 0.5, 0.5], ["I", "4i", 0.1259, 0, 0.4002], ["I", "4i", 0.3652, 0, 0.1732]], "relaxed_in": "r²SCAN+rVV10", "starting_structure": "a calculated one from the Alexandria database"}, "values": {"band_gap_eV": 2.46, "gap_type": "indirect", "valence_top_at": "zone-boundary point k = (0, 0, 0.5)", "conduction_bottom_at": "zone-boundary point k = (1, 0, −0.5)", "least_direct_gap_eV": 2.72, "least_direct_gap_at": "zone-boundary point k = (0, 0, 0.5)", "band_gap_with_spin_orbit_eV": 2.31, "least_direct_gap_with_spin_orbit_eV": 2.53}, "ground_state": {"method": "r²SCAN+rVV10", "program": "dft", "energy_above_hull_meV_per_atom": 43, "band_gap_eV": 1.99, "band_gap_with_spin_orbit_eV": 1.85, "magnetic_order": "none"}, "run_times": {"this_property": ["HSE06 single point with band energies, 2 runs (6 atoms, bands at 2 k-points): 8 s (16 k-points) and 17 s (36 k-points) on 16 vCPUs.", "HSE06+SOC single point with band energies (6 atoms, 16 k-points, bands at 2 k-points): 85 s on 16 vCPUs (Intel Xeon).", "Together these used 29 vCPU-minutes."]}}